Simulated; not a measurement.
{"formula": "CaMgNiF6", "space_group": "P-31c", "property": "dielectric response", "method": {"name": "r²SCAN+U (U = 2.4 eV on Ni) finite displacements for the vibrations and the Born charges, by forces and Berry phases, and HSE06 perturbation theory for the electronic permittivity, at 0 K, in its magnetic order", "program": "dft", "known_error": "In our tests of this method on magnetic insulators in which HSE06 gave a value, most of them with a U, the electronic permittivity was typically 5% from the measured one (12 crystals, whose mean errors reached 10%), and the static one typically 7% (15, many measured at room temperature, whose mean errors reached 21%)."}, "notes": ["Perturbation theory here doesn't take r²SCAN with spin, so the electronic permittivity is HSE06's, on the same structure.", "The indices and the reflectance, at normal incidence, hold well below the gap and above the vibrations, and the polarisability is by Clausius and Mossotti's relation. A single permittivity is a mean over directions, and the single index and the reflectance follow from the mean electronic permittivity. The principal indices are listed lowest first, and the birefringence is their spread.", "Tensors have x along a and y in the plane of a and b, and a Born tensor is that of the atom at its site's listed position, with a row for each direction of the field.", "The listed frequencies are harmonic, at Γ and transverse, with each degenerate set given once. Stability away from Γ wasn't calculated.", "The remaining notes are on the crystal's structure and ground state.", "In our tests on five chlorides and bromides, the gap in r²SCAN with a U was up to 1.5 eV too narrow. We have tested no fluoride, whose gap may be several eV too narrow.", "r²SCAN+U can choose the wrong magnetic order, or give one to a crystal that really has none."], "caution": "The crystal's structure or ground state is in some doubt; see the notes after the results.", "values": {"static_permittivity": 5.63, "electronic_permittivity": 2.07, "ionic_permittivity": 3.57, "refractive_index": 1.44, "principal_refractive_indices": [1.426, 1.444, 1.444], "birefringence": 0.018, "reflectance_below_the_gap": 0.032, "electronic_polarisability_Å3_per_formula_unit": 7.1, "static_permittivity_tensor": [[5.45, 0, 0], [0, 5.45, 0], [0, 0, 5.99]], "electronic_permittivity_tensor": [[2.09, 0, 0], [0, 2.09, 0], [0, 0, 2.03]], "born_charges_e": [{"site": "Ca", "mean": 2.41, "tensor": [[2.33, -0.08, 0], [0.08, 2.33, 0], [0, 0, 2.55]]}, {"site": "Mg", "mean": 1.99, "tensor": [[2.11, 0, 0], [0, 2.11, 0], [0, 0, 1.74]]}, {"site": "Ni", "mean": 1.99, "tensor": [[2.09, 0, 0], [0, 2.09, 0], [0, 0, 1.81]]}, {"site": "F", "mean": -1.06, "tensor": [[-1.18, 0.02, 0.26], [0.01, -0.99, -0.21], [0.25, -0.23, -1.02]]}], "infrared_active_frequencies_cm-1": [134, 139, 185, 188, 199, 235, 297, 313, 330, 353, 381, 397, 429, 457], "permittivity_that_each_adds": [0.0, 0.76, 0.0, 0.0, 1.04, 0.01, 0.01, 0.14, 0.07, 0.07, 0.08, 0.92, 0.34, 0.12], "other_optical_frequencies_cm-1": [99, 118, 166, 178, 229, 234, 244, 251, 257, 304, 318, 343, 384, 398, 401, 409, 458, 468, 495, 537], "highest_polar_longitudinal_frequency_cm-1": 561}, "structure": {"cell": {"a": 5.177, "c": 9.76}, "sites": [["Ca", "2b", 0, 0, 0], ["Mg", "2c", "1/3", "2/3", 0.25], ["Ni", "2d", "2/3", "1/3", 0.25], ["F", "12i", 0.0036, 0.3555, 0.139]], "relaxed_in": "r²SCAN+U (U = 2.4 eV on Ni)", "starting_structure": "a calculated one from the Alexandria database"}, "ground_state": {"method": "r²SCAN+U", "program": "dft", "energy_above_hull_meV_per_atom": 20, "magnetic_order": "ferromagnetic", "kind_of_order_is_decided_in_this_method": false}, "notes_on_the_results": {"notes": ["Of the 3.57 that the ions add to the mean permittivity, 1.04 comes from the vibration at 199 cm⁻¹ (kinetic energy 65% F and 34% Ca), 0.92 from that at 397 cm⁻¹ (63% F, 23% Mg and 11% Ni) and 0.76 from that at 139 cm⁻¹ (72% F and 27% Ca). The polar vibrations' mean frequency, weighted by what each adds and taken over inverse squares, is 215 cm⁻¹.", "The lowest optical vibration's kinetic energy is 56% F, 33% Ni and 11% Mg, and the highest one's 54% F, 34% Mg and 12% Ni.", "The structure's symmetry forbids piezoelectricity.", "For comparison, the crystal was relaxed again and calculated wholly in PBEsol, with a U of 6.2 eV on Ni. Its volume there is 0.1% larger. Its gap on the k-mesh is then 5.63 eV. That gives a mean electronic permittivity of 2.23 and a static one of 6.07, with the lowest vibration at 97 cm⁻¹. That relaxation, and any run in PBEsol with phonons or Berry phases, count in this record's times, but not in its values.", "The remaining notes are on the crystal's structure and ground state.", "The magnetic order is undecided, since the lowest states are too close to rank with confidence."]}, "run_times": {"this_property": ["r²SCAN+U finite-difference Γ-point phonons with their ground state (18 atoms, 48 k-points, spin-polarised): 89 s on 16 vCPUs (AMD EPYC).", "r²SCAN+U single point with Berry-phase polarisation (18 atoms, 75 k-points, spin-polarised): 13 s on 4 vCPUs (AMD EPYC).", "r²SCAN+U single point with Berry-phase polarisation, 9 runs (18 atoms, 75 k-points, spin-polarised): 17 to 25 s each on 16 vCPUs (AMD EPYC), summing to 2.9 min.", "HSE06 single point (18 atoms, 12 k-points, spin-polarised): 13 s on 16 vCPUs (AMD EPYC).", "HSE06 DFPT permittivity and Born charges with their ground state (18 atoms, 12 k-points, further k-points of its own for the field's response, spin-polarised): 2.4 min on 16 vCPUs (AMD EPYC).", "PBEsol+U single point, 2 runs (18 atoms, spin-polarised): 10 s (48 k-points) and 20 s (196 k-points) on 4 vCPUs (AMD EPYC).", "PBEsol+U relaxation (18 atoms, 48 k-points, spin-polarised, 5 steps): 16 s on 4 vCPUs (AMD EPYC).", "PBEsol+U single point with band energies, 3 runs (18 atoms, 196 k-points, spin-polarised): from 12 s (bands at 45 k-points) to 15 s (bands at 53 k-points) on 16 vCPUs (AMD EPYC), summing to 39 s.", "PBEsol+U DFPT Γ-point phonons, permittivity and Born charges with their ground state (18 atoms, 48 k-points, further k-points of its own for the field's response, spin-polarised): 51 s on 16 vCPUs (AMD EPYC).", "Together these used 2.3 vCPU-hours."]}}